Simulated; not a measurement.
{"formula": "Co5PtTe12", "space_group": "C2/m", "property": "magnetic ground state among collinear orders", "method": {"name": "r²SCAN+rVV10", "program": "dft", "known_error": "On metals of V to Ni other than oxides and halides in our tests, it told rightly whether a magnet has a net moment or is an antiferromagnet in 82 of 96, made strong magnets' net moments 14% too large on average, and gave moments to 13 of 22 that have no magnetic order. Its competing phases and elements may have used any of our builds. Put on one zero, their energies agreed within 0.13 meV per atom in nine of ten, but about one magnetic run in fifty ended in another state."}, "notes": ["The values leave out spin–orbit coupling."], "structure": {"cell": {"a": 6.517, "b": 11.297, "c": 11.707, "beta": 100.8}, "sites": [["Co", "2a", 0, 0, 0], ["Co", "4g", 0, 0.3323, 0], ["Co", "4h", 0, 0.1667, 0.5], ["Pt", "2d", 0, 0.5, 0.5], ["Te", "4i", 0.1095, 0, 0.3799], ["Te", "4i", 0.2951, 0, 0.8856], ["Te", "8j", 0.1344, 0.3251, 0.3799], ["Te", "8j", 0.2053, 0.1666, 0.1151]], "relaxed_in": "r²SCAN+rVV10", "starting_structure": "a calculated one from the Alexandria database"}, "values": {"magnetic_order": "none", "kind_of_order_is_decided_in_this_method": true, "net_moment_μB_per_formula_unit": 0.0}, "ground_state": {"method": "r²SCAN+rVV10", "program": "dft", "energy_above_hull_meV_per_atom": 33}, "notes_on_the_results": {"notes": ["No lower state came from starting with parallel or opposed spins."]}}